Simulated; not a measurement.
{"property": "capture of carriers at a defect's level", "host": "zinc-blende GaSb", "formula": "GaSb", "space_group": "F-43m", "defect": "a vacancy of Sb", "symbol": "v_Sb", "level": "(0/-1)", "series": ["Capture at the levels of v_Sb in zinc-blende GaSb", "Capture at the (0/-1) level of v_Sb in zinc-blende GaSb, alone and with a neighbouring defect", "Capture at the (0/-1) level of defects on a site of Sb in zinc-blende GaSb", "Capture at the (0/-1) level of a vacancy on an anion's site, in several hosts"], "method": "Every value is calculated by DFT, and not measured, in our plane-wave PAW DFT code. Each is under its method's name: the screened hybrid HSE06; DD-r²SCAN, which is r²SCAN with a share of 1/ε∞ = 0.072 of unscreened exact exchange; the middle-range hybrid HISS; or plain r²SCAN, whose gap is too narrow. The cell has 216 sites, on r²SCAN's lattice, with one mean-value k-point and smooth cutoffs centred on 300 eV (HSE06 and HISS) and 360 eV (DD-r²SCAN and r²SCAN). The defect's runs and the band edges take large frozen cores for Sb. Each charge's start came from a search of many sites, shapes and spins in r²SCAN and HSE06, on an earlier build. HSE06 relaxed those starts. To find two states that a downhill path joins, one charge's structure is then given the other charge and relaxed. Each method relaxed both states at those spins, and followed each along the line through the minima, with closed shells kept unpolarised. Lower electronic states were searched for at both minima's structures, and not at the other points. The points take a looser SCF tolerance than the default, which moved a test's energy by under 0.2 meV. Where the carrier leaves its orbital on the defect, the difference of the two curves is extended as a straight line. Levels have Kumagai and Oba's correction (Phys. Rev. B 89, 195205), and count from that method's own band edges. The ions beyond the cell are added, as a second vibration that a point charge displaces, to the relaxation energies, Huang–Rhys factors, light, barriers and cross-sections. Cross-sections follow Alkauskas, Yan and Van de Walle (Phys. Rev. B 90, 075202), on each method's anharmonic curves. All take HSE06's electron–phonon coupling with the bands within 26 meV of the edge, uncorrected for the cell's charge, and a point charge's Sommerfeld factor at HSE06's harmonic mean mass. That analysis is by our own code. There is no spin–orbit coupling, dispersion term, vibrational entropy or narrowing of the gap by vibrations.", "lab_check": {"result": "This kind missed most of the marks that were set before it was compared with measurements. Only its levels passed. The figures are HSE06's, mostly for Si, Ge and GaN, and no gate oxide or silicon nitride was checked.", "levels": "Passed in HSE06 and DD-r²SCAN, and missed in the other two. 55 of 57 were found, and missed by 0.13 eV on average (10% of the gap), and by up to 0.67. DD-r²SCAN's missed by 0.13, HISS's by 0.18 and r²SCAN's by 0.28. Differences within a host missed by 0.14 eV, which is 90% of their mean size, though those over 0.2 eV had the right sign in 93% of pairs. The only three in oxides (Ga₂O₃ and ZnO) were all about 0.4 eV too shallow (34 to 71% of their depth). HSE06's gaps of GaN and AlN are 8% too narrow, and the other hybrids' 5 to 16% too wide. Oxides' gaps may be further off.", "relaxation_energies": "Missed. 20 were too large by 0.17 eV on average (53% of the measured mean), as an offset and not a factor, and the other hybrids' were larger still. In GaN about 0.07 eV of that comes from how the measured ones are defined. Changes within a host were good to 28%, and those over 0.1 eV had the right sign in 96% of pairs. Ten phonon energies were 37% too low, largely as they leave out the ions beyond the cell.", "light": "Missed. All 16 energies were too low, by 0.45 eV on average (17%; DD-r²SCAN's missed by 12% and HISS's by 11%) and by up to 1.3 in ZnO, though changes over 0.2 eV within a host all had the right sign. Ten widths in GaN were within 11% on average, but their order was unreliable.", "cross_sections": "Missed badly. 30 of 44 got a value. The 16 that release under three times their relaxation energy were off by a median factor of 10, and by up to 10⁵. The other 14 were off by a median factor of about 6,000, and by up to 10¹⁰ or more, nearly all too low, as were all 7 at attractive centres.", "barriers": "Missed. The cross-sections' own had a value for only 11, which missed by 0.02 eV on average, or as much as their size. Of the 16 classical barriers on the curves, 8 were under 0.1 eV, and the rest were 0.12 to 2.3 eV. So a high barrier or a small cross-section here doesn't show that the real capture is slow."}, "known_error": "A random sample, of 69 levels of 25 defects, was repeated in HSE06 in a cell about twice as large, at one k-point. In gaps over 2 eV the levels moved by 0.3% of the gap on average, the relaxation energies by 1.5% of their mean and the barriers by 5% of theirs. In narrower gaps those were 1.3%, 7% and 27%, the last mostly in a few cases. Cross-sections typically moved under twofold, but at worst by over 10⁵ (in Ge). By the later, fuller set of those repeats, about one in nine distances between the minima, and one in seven Huang–Rhys factors, moved by 10% or more. Searching 26 crossings in all coordinates changed their barriers by about 20% of their mean, and lowered 5 by over 0.1 eV. In a small cell, VASP's HSE06 repeated 172 sums of the two relaxation energies to 0.3% of their mean in the wider gaps, and to 0.5% in the narrower. In one more it ended in another electronic state, and was 55% higher. A barrier that rests on an extended curve is rough. Searching 61 defects again, with three times the random moves, found a lower state at 7 of their 183 stable charges (4%).", "definitions": "Q is the mass-weighted distance along the straight line from the higher charge's minimum (x = 0) to the lower's (x = 1). A charge's relaxation energy is its energy at the other's structure above its own minimum. Its phonon energy is from the cell's curvature along Q about that minimum, and its Huang–Rhys factor counts the phonons in its relaxation. A barrier on the curves is the least classical energy at which the two states meet, with the carrier at its band's edge. Tunnelling or a crossing off the line can make a real activation energy far lower, and a repulsive centre's field adds to it. Marcus's is (released − λ)²/4λ, for the mean relaxation energy λ, where the two are within twofold. A capture is inverted if it releases more than the final charge's relaxation energy. Light's energies are vertical ones, between the level and that band's edge. They're given where they lie in the gap and both charges keep the carrier on the defect, and don't show that it glows. A width is at half height, for a Gaussian. It takes one vibration along the line for all those in the cell, and so is narrower than they would give wherever soft and stiff ones both take part. A cross-section is for direct capture by many phonons alone, into one final structure, and is the coefficient over √(3kT/m), with the density-of-states mass. It leaves out capture through excited or hydrogen-like states, other vibrations, Auger capture and light, so a real one can be far larger. The carrier is taken to be in its band, though many oxides trap holes by themselves. A host's atom between the sites, with an empty site beside it, has sometimes just swung aside by about 1 Å, with its bonds whole. A small v is a vacancy.", "notes_with_values_in_HSE06_unless_they_name_another_method": ["Some of these results are doubtful; see the notes after them."], "band_gap_eV": {"HSE06": 0.76, "DD-r²SCAN": 0.71, "HISS": 1.08, "r²SCAN": 0.42}, "level_above_valence_band_eV": {"HSE06": 0.34, "DD-r²SCAN": 0.36, "HISS": 0.64, "r²SCAN": 0.17}, "distance_between_the_minima_u½Å": {"HSE06": 18.0, "DD-r²SCAN": 17.8, "HISS": 18.46, "r²SCAN": 17.0}, "longest_move_of_an_atom_Å": {"HSE06": 1.11, "DD-r²SCAN": 1.1, "HISS": 1.12, "r²SCAN": 1.07}, "part_of_each_relaxation_energy_from_ions_beyond_the_cell_eV": 0.01, "states": [{"charge": 0, "net_spin_μB": 1, "structure_in_HSE06": "A 4-fold site of Sb is empty.", "relaxation_is_a_rough_one_from_an_extended_curve_in": "HSE06, DD-r²SCAN, HISS and r²SCAN", "relaxation_energy_eV": {"HSE06": 0.37, "DD-r²SCAN": 0.43, "HISS": 0.65, "r²SCAN": 0.3}, "phonon_energy_meV": {"HSE06": 7, "DD-r²SCAN": 7, "HISS": 8, "r²SCAN": 7}, "Huang_Rhys_factor": {"HSE06": 51.0, "DD-r²SCAN": 59.0, "HISS": 81.0, "r²SCAN": 44.0}}, {"charge": -1, "net_spin_μB": 0, "structure_in_HSE06": "A 4-fold site of Sb is empty. Of the host's other atoms, these have drawn together: Ga–Ga from 4.34 to 2.84 Å and Ga–Ga from 4.34 to 2.88 Å.", "relaxation_energy_eV": {"HSE06": 0.44, "DD-r²SCAN": 0.43, "HISS": 0.43, "r²SCAN": 0.39}, "phonon_energy_meV": {"HSE06": 9, "DD-r²SCAN": 9, "HISS": 9, "r²SCAN": 9}, "Huang_Rhys_factor": {"HSE06": 46.0, "DD-r²SCAN": 47.0, "HISS": 46.0, "r²SCAN": 44.0}}], "electron_capture": {"reaction": "v_Sb(0) + e⁻ → v_Sb(-1)", "centre": "neutral", "energy_released_eV": {"HSE06": 0.43, "DD-r²SCAN": 0.34, "HISS": 0.44, "r²SCAN": 0.25}, "barrier_on_the_curves_eV": {"HSE06": 0.0, "DD-r²SCAN": 0.07, "HISS": 0.0, "r²SCAN": 0.12}, "Marcus's_barrier_eV": {"HSE06": 0.0, "DD-r²SCAN": 0.0, "HISS": 0.0, "r²SCAN": 0.01}, "no_cross_section": "No usable electron–phonon coupling was obtained."}, "hole_capture": {"reaction": "v_Sb(-1) + h⁺ → v_Sb(0)", "centre": "attractive", "energy_released_eV": {"HSE06": 0.34, "DD-r²SCAN": 0.36, "HISS": 0.64, "r²SCAN": 0.17}, "barrier_rests_on_an_extended_curve_in": "HSE06, DD-r²SCAN, HISS and r²SCAN", "barrier_on_the_curves_eV": {"HSE06": 0.0, "DD-r²SCAN": 0.01, "HISS": 0.0, "r²SCAN": 0.05}, "Marcus's_barrier_eV": {"HSE06": 0.0, "DD-r²SCAN": 0.0, "HISS": 0.0, "r²SCAN": 0.02}, "absorbed_light_that_frees_the_carrier_eV": {"HISS": 1.07}, "doubts_on_the_cross_section": "A value over 9.5e-14 cm² passes what s-wave scattering allows at 300 K, so it only shows that the capture is very fast.", "direct_multiphonon_cross_section_at_300_K_cm²": {"HSE06": 2.8e-13, "DD-r²SCAN": 1.6e-13, "HISS": 2.5e-13, "r²SCAN": 2.9e-14}, "its_range_among_the_hybrids_in_decades": 0.2, "in_HSE06": {"coupling_eV_per_u½Å": 0.0037, "coupling_taken_at": "v_Sb(0)", "Sommerfeld_factor_at_300_K": 3.3, "coefficient_at_300_K_cm³_per_s": 4.8e-06, "cross_section_cm²": {"150 K": 6.5e-13, "450 K": 1.6e-13}, "its_activation_energy_near_300_K_eV": -0.03}}, "agreement_between_methods": {"the_level_lies": {"in the gap's lower half": "HSE06 and r²SCAN", "in the gap's upper half": "DD-r²SCAN and HISS"}, "the_lower_barrier_on_the_curves_is": {"neither, within 0.05 eV or both too high": "HSE06 and HISS", "the hole's": "DD-r²SCAN and r²SCAN"}, "the_electron's_capture_is": {"not inverted": "HSE06, DD-r²SCAN and r²SCAN", "inverted": "HISS"}, "the_hole's_capture_is": {"not inverted": "HSE06, DD-r²SCAN, HISS and r²SCAN"}, "range_of_λ_among_the_hybrids_as_percent_of_its_mean": 30}, "atoms_in_HSE06": {"orbital_that_takes_the_carrier": "By Löwdin's projections at x = 0.5 and one k-point, which can make like atoms differ, it has 19% on Ga3 (mostly p), 12% on Ga1 (mostly s) and 6% on Ga4 (mostly p), and 14% on the half of the atoms that is furthest from the defect.", "bonds_and_near_distances_that_change_most_Å_from_0_to_-1": ["Ga1–Ga4 4.373 → 2.879", "Ga3–Ga2 3.748 → 2.839", "Ga1–Ga2 2.940 → 3.734", "Ga3–Ga4 4.540 → 3.780", "Ga4–Ga2 4.374 → 3.734", "Ga4–Sb4 2.610 → 2.925", "Sb1–Ga2 2.733 → 2.962", "Ga3–Sb3 2.697 → 2.919", "Ga1–Sb2 2.721 → 2.925"], "shortest_distances_between_a_vacancy's_neighbours_Å": ["Ga–Ga 3.75 → 2.84 (4.34 in the perfect crystal)", "Ga–Ga 2.94 → 3.73 (4.34 in the perfect crystal)", "Ga–Ga 4.37 → 2.88 (4.34 in the perfect crystal)", "Ga–Ga 3.75 → 3.78 (4.34 in the perfect crystal)", "Ga–Ga 4.37 → 3.73 (4.34 in the perfect crystal)", "Ga–Ga 4.54 → 3.78 (4.34 in the perfect crystal)"], "columns": "atom | place at x = 0, in Å from the defect's middle | move to x = 1, in Å | moments at x = 0 and 1, in μB", "nearest_atoms": ["Ga1 | 1.05 1.02 -1.44 | -0.05 0.55 0.41 | 0.04 0.00", "Ga2 | -1.03 -1.05 -1.44 | 0.05 -0.53 0.46 | 0.04 0.00", "Ga3 | 1.41 -1.41 1.39 | -0.38 -0.18 -0.36 | 0.36 0.00", "Ga4 | -1.79 1.79 1.80 | 0.75 -0.21 -0.79 | 0.00 0.00", "Sb1 | -2.98 0.00 -3.03 | 0.18 -0.12 0.23 | 0.02 0.00", "Sb2 | 2.99 -0.03 -3.03 | -0.19 0.14 0.22 | 0.00 0.00", "Sb3 | 3.04 -0.03 3.04 | -0.24 -0.06 -0.24 | 0.07 0.00", "Sb4 | -3.09 -0.05 3.11 | 0.28 0.15 -0.31 | 0.00 0.00"]}, "curves_in_HSE06": {"columns": "x | Q in u½Å | the cell's energy in eV above its own minimum, of v_Sb(0) | of v_Sb(-1). Brackets mark a point that the curve leaves out, as one charge's electrons are changing their state there or before it, and a dash one that wasn't obtained.", "points": ["-0.94 | -16.98 | 2.585 | (3.082)", "-0.71 | -12.73 | 1.407 | 1.920", "-0.49 | -8.76 | 0.627 | 1.125", "-0.27 | -4.85 | 0.176 | 0.648", "0.00 | 0.00 | 0.000 | 0.431", "0.10 | 1.80 | 0.019 | 0.428", "0.20 | 3.60 | 0.068 | 0.443", "0.30 | 5.40 | 0.134 | 0.453", "0.40 | 7.20 | 0.199 | 0.432", "0.50 | 9.00 | 0.248 | 0.374", "0.60 | 10.80 | 0.276 | 0.289", "0.70 | 12.60 | 0.289 | 0.192", "0.80 | 14.40 | 0.293 | 0.099", "0.90 | 16.20 | (0.291) | 0.029", "1.00 | 18.00 | (0.300) | 0.000", "1.23 | 22.15 | (0.559) | 0.231", "1.36 | 24.41 | (0.980) | 0.648", "1.49 | 26.81 | (1.786) | 1.454", "1.61 | 29.04 | (2.991) | 2.659"]}, "host_crystal": {"primitive_cell_Å": ["3.0663 -3.0663 0.0000", "-3.0662 0.0000 -3.0659", "3.0663 3.0663 0.0000"], "supercell_matrix": [[3, 6, 3], [3, 0, 3], [3, 0, -3]], "nearest_image_Å": 18.4, "means_over_directions_in_HSE06": {"optical_permittivity": 13.98, "static_permittivity": 15.2, "mean_longitudinal_optical_phonon_meV": 29}, "masses_of_one_band_and_valley_in_HSE06": {"electron": {"density_of_states": 0.035, "harmonic_mean": 0.035}, "hole": {"density_of_states": 0.45, "harmonic_mean": 0.082}}}, "notes_on_the_results": {"notes_with_values_in_HSE06_unless_they_name_another_method": ["v_Sb(0) is never the lowest charge (a negative U), by at least 0.06 eV: +1 and -1 are equal at 0.40 eV from the valence band's edge.", "The search for starts, in HSE06 or r²SCAN, met a state well under its own lowest v_Sb(-1), at this charge or another, in which the host had rearranged further or another defect had formed. That state wasn't taken as a start.", "In HSE06, DD-r²SCAN, HISS and r²SCAN an atom moves by over 0.6 Å, so one straight vibration describes the change only roughly.", "In this host bonds that should be equal can come out slightly unequal. "]}, "run_times": ["HSE06 relaxation and search for lower electronic states in our DFT code, 3 runs (215 atoms): 29 to 65 s each on one H100.", "HSE06 in our DFT code: both charges' relaxations, the points of both curves, and the searches for lower electronic states (215 atoms): 409 s on one H100.", "HSE06 relaxation of the perfect supercell, and band edges in the primitive cell, in our DFT code (216 atoms): 15 s on one H100.", "HSE06 electron–phonon couplings with the band edges in our DFT code (215 atoms): 170 s on one H100.", "DD-r²SCAN in our DFT code: both charges' relaxations, the points of both curves, and the searches for lower electronic states (215 atoms): 527 s on one H100.", "DD-r²SCAN relaxation of the perfect supercell, and band edges in the primitive cell, in our DFT code (216 atoms): 17 s on one H100.", "HISS in our DFT code: both charges' relaxations, the points of both curves, and the searches for lower electronic states (215 atoms): 459 s on one H100.", "HISS relaxation of the perfect supercell, and band edges in the primitive cell, in our DFT code (216 atoms): 46 s on one H100.", "r²SCAN in our DFT code: both charges' relaxations, the points of both curves, and the searches for lower electronic states (215 atoms): 3,657 s on 32 vCPUs (AMD EPYC 9755).", "r²SCAN relaxation of the perfect supercell, and band edges in the primitive cell, in our DFT code (216 atoms): 69 s on 32 vCPUs (AMD EPYC 9755)."]}